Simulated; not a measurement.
{"formula": "CrPd6Au5", "space_group": "P2/m", "property": "magnetic moments under pressure", "method": {"name": "r²SCAN, from cells of slightly less and more volume with the shape and atoms relaxed, at 0 K", "program": "dft", "known_error": "In our tests of r²SCAN on three strongly magnetic metals, the net moment's fall with pressure was within 12% of the measured one in two of them, but three times too small in YFe₂, and in 29 crystals whose d ln m/d ln V was 1 or more, another meta-GGA found no magnetic order in half, and typically differed by a factor of two in the rest."}, "notes": ["The values leave out spin–orbit coupling.", "The remaining notes are on the crystal's structure and ground state.", "r²SCAN puts the magnetic metals Cr, Fe and Co too low in energy beside many of their compounds, so one that has been made can seem unstable, most of all where that element is among its competing phases.", "r²SCAN can give a metal moments that are too large, or that the real one lacks, and can choose the wrong order."], "caution": "The crystal's structure or ground state is in some doubt; see the notes after the results.", "values": {"log_moment_slope_with_log_volume": 0.46, "hydrostatic_bulk_modulus_GPa": 165}, "structure": {"cell": {"a": 4.842, "b": 5.717, "c": 6.915, "beta": 91.81}, "sites": [["Cr", "1a", 0, 0, 0], ["Pd", "2j", 0.5, 0.245, 0], ["Pd", "4o", 0.1633, 0.2467, 0.3281], ["Au", "1b", 0, 0.5, 0], ["Au", "2m", 0.332, 0, 0.6683], ["Au", "2n", 0.3355, 0.5, 0.667]], "relaxed_in": "r²SCAN", "starting_structure": "a calculated one from the Alexandria database"}, "ground_state": {"method": "r²SCAN", "program": "dft", "energy_above_hull_meV_per_atom": 15, "magnetic_order": "antiferromagnetic"}, "notes_on_the_results": {"notes": ["With 2% less and more volume (steps of 0.02 in ln V), and the shape and atoms relaxed, in the same magnetic order, the pressure changes by +3.49 and −3.12 GPa, which is a bulk modulus of 165 GPa. Each 1% of volume changes a by 0.30%, b by 0.36% and c by 0.34%, and the angles too.", "The integral of the spin density's size, which is 0.36 μB per atom, changes by −0.92% when squeezed and by +0.90% when stretched, so d ln m/d ln V is 0.46.", "The remaining notes are on the crystal's structure and ground state.", "Another structure of this formula, one built by analogy with a form of Pd₆Au₅Ge, in space group Immm, lies 6 meV per atom below the crystal."]}, "run_times": {"this_property": ["r²SCAN relaxation in a fixed cell, 9 runs (24 atoms, 240 k-points, spin-polarised): from 48 s (1 step) to 5.1 min (3 steps) on 16 vCPUs, summing to 20 min."]}}